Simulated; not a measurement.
{"formula": "K4Tl3MnO8", "space_group": "C2/m", "property": "relaxed structure and formation energy", "method": {"name": "r²SCAN", "program": "our DFT code", "known_error": "On oxides and halides in our tests, it missed measured formation enthalpies by 0.07 eV per atom and volumes by 1% on average. Its competing phases and elements may have used any of our builds. Put on one zero, their energies agreed within 0.13 meV per atom in nine of ten, but about one magnetic run in fifty ended in another state."}, "notes": ["A learned potential took the relaxation's first steps, and DFT finished it. No distortion of lower symmetry was looked for, except any that an order of spins or orbitals brings, so the crystal may be unstable against one.", "The values with spin–orbit coupling rest on a further run, with no atom moved and the spins started along c. All the others leave it out. In our tests on six compounds, our DFT code and VASP differed by 0.01 eV per atom on average in the coupling's effect on the formation energy.", "The hull is built from a list of measured and predicted phases of these elements, in the same method. Most of those were relaxed by a learned potential and then loosely by DFT, which in a few left the potential's cell as it was.", "In our tests the cohesive energies of 22 transition metals missed by 0.4 eV per atom on average, and a compound carries its elements' errors in proportion.", "Without spin–orbit coupling, which lowers free atoms of Tl, Pb, Bi and Po, the cohesive energy is too high.", "A label such as K1 counts that element's sites, in the structure's order.", "Our list of phases has no other structure of this formula, so none was compared.", "r²SCAN can choose the wrong magnetic order, or give one to a crystal that really has none."], "caution": "Some of these results are doubtful; see the notes after them.", "structure": {"cell": {"a": 11.483, "b": 6.892, "c": 7.232, "beta": 122.95}, "sites": [["K", "2a", 0, 0, 0], ["K", "2b", 0, 0.5, 0], ["K", "4e", 0.25, 0.25, 0], ["Tl", "2c", 0, 0, 0.5], ["Tl", "4f", 0.25, 0.25, 0.5], ["Mn", "2d", 0, 0.5, 0.5], ["O", "4i", 0.2319, 0, 0.6984], ["O", "4i", 0.3004, 0, 0.3202], ["O", "8j", 0.0194, 0.2601, 0.3098]], "relaxed_in": "r²SCAN", "before_relaxation": {"source": "a calculated one from the Alexandria database", "space_group": "C2/m", "cell": {"a": 11.696, "b": 6.997, "c": 7.334, "beta": 123.04}, "sites": [["K", "2a", 0, 0, 0], ["K", "2b", 0, 0.5, 0], ["K", "4e", 0.25, 0.25, 0], ["Tl", "2c", 0, 0, 0.5], ["Tl", "4f", 0.25, 0.25, 0.5], ["Mn", "2d", 0, 0.5, 0.5], ["O", "4i", 0.2325, 0, 0.6984], ["O", "4i", 0.2981, 0, 0.3184], ["O", "8j", 0.0189, 0.2587, 0.3084]]}}, "values": {"formation_energy_eV_per_atom": -1.326, "energy_above_hull_meV_per_atom": 109, "cohesive_energy_eV_per_atom": 3.55, "band_gap_eV": 0.56, "density_g_per_cm3": 6.59, "volume_Å3_per_atom": 15.01, "magnetic_order": "antiferromagnetic", "kind_of_order_is_decided_in_this_method": false, "net_moment_μB_per_formula_unit": 0.0, "formation_energy_with_spin_orbit_eV_per_atom": -1.309, "band_gap_with_spin_orbit_eV": 0.57, "dimensions_of_bonding": 3, "is_polar": false, "nearest_neighbours_Å": {"Mn–O": 1.92, "Tl–O": 2.22, "K–O": 2.63}, "neighbours": {"K1": "6 O (4 at 2.78 and 2 at 2.93 Å) [KO₆ octahedron, angles 80 to 100°]", "K2 and K3": "6 O at 2.63 to 2.70 Å", "Tl1 and Tl2": "6 O at 2.22 to 2.41 Å [TlO₆ octahedron, angles 76 to 104°]", "Mn": "6 O (2 at 1.92 and 4 at 2.24 Å, the nearest two 180° apart) [MnO₆ octahedron, uneven bonds, angles 85 to 95°]", "O1": "3 Tl (1 at 2.23 and 2 at 2.32 Å) and 3 K (1 at 2.63 and 2 at 2.70 Å)", "O2": "1 Mn at 1.92 Å, 2 Tl at 2.41 Å and 3 K (2 at 2.68 and 1 at 2.93 Å)", "O3": "2 Tl at 2.22 and 2.34 Å, 1 Mn at 2.24 Å and 3 K (1 at 2.66, 1 at 2.69 and 1 at 2.78 Å)"}, "shortest_distances_of_other_pairs_Å": {"K–K": 3.35, "Tl–Tl": 3.35, "Tl–Mn": 3.35, "K–Tl": 3.6, "K–Mn": 3.6}, "lowest_mixture_of_other_formulas": [{"formula": "K3MnO4", "space_group": "Pnma", "share_of_atoms": 0.5, "formation_energy_eV_per_atom": -1.902, "structure_is_by_analogy": true}, {"formula": "KTlO2", "space_group": "R-3m", "share_of_atoms": 0.25, "formation_energy_eV_per_atom": -1.182, "structure_is_from": "the Materials Project"}, {"formula": "Tl4O3", "space_group": "P2_1/m", "share_of_atoms": 0.146, "formation_energy_eV_per_atom": -0.727, "structure_is_from": "the Materials Project"}, {"formula": "Tl2O3", "space_group": "Ia-3", "share_of_atoms": 0.104, "formation_energy_eV_per_atom": -0.783, "structure_is_from": "the Materials Project"}], "energy_above_that_mixture_meV_per_atom": 109}, "notes_on_the_results": {"notes": ["Through its 6 O, each Tl shares edges with 4 Tl and 2 Mn. Through its 6 O, Mn shares edges with 6 Tl. That count leaves out K.", "The formation energy is relative to bcc K, hcp Tl, antiferromagnetic δ-Mn (lower in r²SCAN than its usual form) and O₂ molecules.", "The magnetic order is undecided, since the lowest states are too close to rank with confidence.", "The gap depends on the order: in r²SCAN and on the same k-points, another state, with a net moment of 4.0 μB per formula unit, has a gap that is 0.21 eV narrower.", "Whether the band gap is direct is left open, since the calculated cell, of 32 atoms, is nearly 8 copies of a smaller one, whose bands it folds together.", "Without a U, the gap in r²SCAN of a compound with moments on an open d shell can be several times too narrow."]}, "run_times": {"relaxation_and_ground_state": ["The learned potential PET-OMat, first guess at the structure, which DFT may not use (16 atoms): 8 s on 4 vCPUs (Intel Xeon).", "Our DFT code, r²SCAN single point, 5 runs (16 atoms, spin-polarised): from 7 s (48 k-points, light settings) to 21 s (48 k-points) on 4 vCPUs, summing to 64 s.", "Our DFT code, r²SCAN single point, 9 runs (spin-polarised): from 8 s (32 atoms, 30 k-points, light settings) to 37 s (32 atoms, 90 k-points) on 16 vCPUs, summing to 2.4 min.", "Our DFT code, r²SCAN relaxation (16 atoms, 75 k-points, spin-polarised, 6 steps): 17 s on 16 vCPUs (Intel Xeon).", "Our DFT code, r²SCAN single point with band energies, 3 runs (32 atoms, spin-polarised): from 15 s (24 k-points, bands at 14 k-points) to 1.8 min (90 k-points, bands at 133 k-points) on 16 vCPUs, summing to 2.5 min.", "Our DFT code, r²SCAN+SOC single point with band energies (32 atoms, 24 k-points, bands at 14 k-points): 91 s on 16 vCPUs (Intel Xeon).", "Together these used 1.8 vCPU-hours."]}}